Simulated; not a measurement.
{"formula": "ScPt2Sn", "space_group": "Fm-3m", "property": "phonon spectrum", "method": {"name": "harmonic phonons by finite displacements in r²SCAN", "program": "Our DFT code for the forces and phonopy 4.13 for the interpolation, with our own scripts for the force constants and sums", "known_error": "In our tests of r²SCAN, 11 of 136 crystals with a measured structure had an imaginary mode, and in 7 crystals whose lowest mode was at 20i to 73i cm⁻¹, VASP's lay within 9 cm⁻¹ of it."}, "notes": ["The force constants are from frozen waves at 6 distinct wavevectors, on a superlattice that is at least 13 Å across.", "The electrons are smeared by 0.15 eV, which weakens any anomaly that comes from the Fermi surface.", "The zone's boundary is listed only where a wave doubles the cell.", "In a metal an imaginary mode can depend on the functional: in our test on a compound without moments, one of about 70i cm⁻¹ in r²SCAN was a real 75 in PBEsol.", "The k-points can move a metal's low modes far: in our tests a denser mesh raised one by half in one metal, and made a large imaginary one real in another.", "The dispersion's lines are in the reciprocal axes of the conventional cell, and run from Γ up to the wave that doubles the primitive cell. A point with * is interpolated, which is least sure for the lowest branches, and can make a real mode imaginary.", "A negative frequency is an imaginary one.", "The values leave out spin–orbit coupling.", "The remaining notes are on the crystal's structure and ground state.", "A real form can lie above another if it is made at high pressure or temperature. DFT can also misrank two forms, as r²SCAN puts rutile above anatase, and hcp Co above bcc."], "caution": "Some of these results are doubtful; see the notes after them.", "structure": {"cell": {"a": 6.569}, "sites": [["Sc", "4a", 0, 0, 0], ["Pt", "8c", 0.25, 0.25, 0.25], ["Sn", "4b", 0.5, 0.5, 0.5]], "relaxed_in": "r²SCAN", "starting_structure": "a measured one from the Crystallography Open Database"}, "values": {"has_imaginary_modes": true, "most_imaginary_frequency_cm-1": -46, "most_imaginary_at": "X", "highest_frequency_cm-1": 234, "optical_frequencies_at_gamma_cm-1": [31, 31, 31, 120, 120, 120, 209, 209, 209], "frequencies_at_zone_boundary_cm-1": {"X": [-46, -29, -29, 55, 55, 77, 105, 127, 127, 213, 213, 234], "L": [11, 11, 17, 17, 38, 40, 133, 133, 140, 204, 204, 224]}, "dispersion_cm-1": {"(ζ, 0, 0)": {"ζ = 0": [0, 0, 0, 31, 31, 31, 120, 120, 120, 209, 209, 209], "ζ = 1/4*": [20, 20, 25, 30, 30, 38, 120, 120, 129, 208, 211, 211], "ζ = 1/2": [-18, -9, -9, 43, 43, 60, 122, 122, 133, 213, 213, 213], "ζ = 3/4*": [-40, -25, -25, 52, 52, 72, 116, 125, 125, 213, 213, 228], "ζ = 1": [-46, -29, -29, 55, 55, 77, 105, 127, 127, 213, 213, 234]}, "(ζ, ζ, 0)": {"ζ = 0": [0, 0, 0, 31, 31, 31, 120, 120, 120, 209, 209, 209], "ζ = 1/4*": [-19, -12, 22, 31, 33, 57, 119, 126, 131, 207, 210, 211], "ζ = 1/2": [-37, -31, 21, 32, 46, 64, 116, 134, 137, 202, 216, 219], "ζ = 3/4*": [-37, -21, 35, 37, 48, 54, 111, 132, 132, 209, 220, 231], "ζ = 1": [-46, -29, -29, 55, 55, 77, 105, 127, 127, 213, 213, 234]}, "(ζ, ζ, ζ)": {"ζ = 0": [0, 0, 0, 31, 31, 31, 120, 120, 120, 209, 209, 209], "ζ = 1/8*": [8, 8, 20, 30, 30, 42, 122, 122, 124, 209, 209, 210], "ζ = 1/4*": [-19, 12, 12, 26, 26, 64, 126, 126, 132, 207, 207, 213], "ζ = 7/24*": [-21, 13, 13, 23, 23, 65, 127, 127, 134, 206, 206, 215], "ζ = 3/8*": [-11, 14, 14, 18, 18, 60, 131, 131, 138, 204, 204, 220], "ζ = 1/2": [11, 11, 17, 17, 38, 40, 133, 133, 140, 204, 204, 224]}}, "density_of_states": {"bin_width_cm-1": 20, "percent_of_modes": [5, 13, 11, 4, 0, 4, 21, 0, 0, 0, 18, 7], "percent_imaginary": 16.7}, "mean_frequency_cm-1": null, "zero_point_energy_meV_per_atom": null, "vibrational_entropy_J_per_K_mol_atoms": null, "isochoric_heat_capacity_J_per_K_mol_atoms": null}, "ground_state": {"method": "r²SCAN", "program": "our DFT code", "energy_above_hull_meV_per_atom": 97, "magnetic_order": "none"}, "notes_on_the_results": {"notes": ["The imaginary modes weren't calculated again with more k-points, although too few can make one where the bands are steep.", "There are imaginary modes at 3 of the 6 wavevectors that were calculated. The lowest calculated mode is 46i cm⁻¹ at X. It has 100% of its kinetic energy on Pt, and moves the atoms mostly along the wavevector. Pt moves furthest. So the crystal, as calculated, would distort at 0 K, unless zero-point motion prevents it. Heat can make such a structure stable, which harmonic phonons can't show.", "The sums over the modes don't count as values, since they need every mode to be real. With every imaginary mode, which is 16.7% of all, taken as a real one of the same size, the sums over the zone give a mean frequency of 102 cm⁻¹, a zero-point energy of 19.0 meV per atom, and at 298 K an entropy of 52.5 and a heat capacity of 24.2 J/(K·mol of atoms). The lowest gap in the spectrum runs from 77 to 105 cm⁻¹.", "The remaining notes are on the crystal's structure and ground state.", "Another structure of this formula, one built by analogy with a form of YPt₂Sn, in space group P6_3/mmc, lies 81 meV per atom below the crystal."]}, "run_times": {"this_property": ["Our DFT code, r²SCAN single point (4 atoms, 3,456 k-points): 7 s on 4 vCPUs (AMD EPYC).", "Our DFT code, r²SCAN single point, 11 runs: from 26 s (4 atoms, 3,456 k-points) to 5.3 min (16 atoms, 864 k-points) on 16 vCPUs, summing to 16 min.", "phonopy, phonon spectrum and thermal properties from given force constants (4 atoms): 2 s on 4 vCPUs (AMD EPYC).", "phonopy, phonon density of states from given force constants (4 atoms): 2 s on 4 vCPUs (AMD EPYC).", "phonopy, phonon dispersion from given force constants (4 atoms): 2 s on 4 vCPUs (AMD EPYC).", "Together these used 4.3 vCPU-hours."]}}